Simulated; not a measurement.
{"formula": "CsAlCl4", "space_group": "Pnma", "property": "surface energy and band edges", "of": {"face": "(1 0 0)", "termination": "Cl (out of 3 Cl), with Al at 1.84 Å, 2 Cl (out of 3 Cl) at 1.95 Å and Cs at 3.07 Å beneath it as cut"}, "method": {"name": "r²SCAN+rVV10 on a slab", "program": "dft"}, "notes": ["The cut isn't flat, but goes round some atoms.", "The cut breaks 15.5 Cs–Cl (3.52 to 4.35 Å) bonds per nm², for the two new faces together.", "The slab is bare and stoichiometric. A learned potential (PET-OMat) chose its cut and starting positions, from which r²SCAN+rVV10 relaxed it, with its middle held.", "The remaining notes are on the crystal's structure and ground state.", "The gap of a halide in r²SCAN+rVV10 is typically 25 to 35% too narrow, by our tests."], "caution": "Some of these results are doubtful; see the notes after them.", "structure": {"cell": {"a": 11.567, "b": 6.985, "c": 9.224}, "sites": [["Cs", "4c", 0.1799, 0.25, 0.1698], ["Al", "4c", 0.0736, 0.25, 0.6935], ["Cl", "4c", 0.2226, 0.25, 0.5555], ["Cl", "4c", 0.4148, 0.25, 0.9251], ["Cl", "8d", 0.0832, 0.0032, 0.8316]], "relaxed_in": "r²SCAN+rVV10", "starting_structure": "a measured one from the Crystallography Open Database", "slab": {"atoms": 24, "thickness_A": 11.6, "surface_cell": {"a": 6.98, "b": 9.22, "gamma": 90.0}}}, "values": {"surface_energy_J_per_m2": null, "ionisation_energy_eV": null, "electron_affinity_eV": null}, "ground_state": {"method": "r²SCAN+rVV10", "program": "dft", "energy_above_hull_meV_per_atom": 0, "magnetic_order": "none"}, "notes_on_the_results": {"notes": ["More than 3.5 Å below the face, neighbouring atoms move 0.5 Å against each other as the slab relaxes, so it may no longer be a piece of this crystal. So its figures are unreliable, and none is given as a value."], "on_the_method": {"known_error": "None applies, since it gives no value."}}, "run_times": {"this_property": ["The learned potential PET-OMat, first guess at the structure, which DFT may not use (24 atoms): 14 s on 4 vCPUs (AMD EPYC).", "The learned potential PET-OMat, screening and relaxations of candidate slabs, 4 runs (at most 128 atoms): from 63 s (1 face) to 7.8 min (13 faces) on 16 vCPUs (Intel Xeon), summing to 12 min.", "r²SCAN+rVV10 relaxation in a fixed cell, 6 runs (6 k-points, cell with vacuum): from 15 s (24 atoms, 7 steps) to 48 s (48 atoms, 7 steps) on 16 vCPUs, summing to 3.4 min.", "r²SCAN+rVV10 single point, 6 runs (cell with vacuum): from 14 s (48 atoms, 4 k-points) to 32 s (72 atoms, 6 k-points) on 16 vCPUs, summing to 2.2 min.", "r²SCAN+rVV10 single point, 5 runs (24 atoms): from 17 s (3×3×3 k-mesh) to 45 s (9 k-points, cell with vacuum) on 4 vCPUs (Intel Xeon), summing to 2.4 min.", "r²SCAN+rVV10 single point with band energies, 2 runs (bands at 14 k-points, cell with vacuum): 55 s (72 atoms, 6 k-points) and 60 s (48 atoms, 9 k-points) on 16 vCPUs (Intel Xeon).", "r²SCAN+rVV10 single point with band energies, 2 runs (24 atoms, bands at 1 k-point): 17 s (12 k-points) and 19 s (8 k-points) on 4 vCPUs (Intel Xeon).", "HSE06 single point (24 atoms, 8 k-points): 14 s on 32 vCPUs (Intel Xeon).", "HSE06 single point, 2 runs (4 k-points, cell with vacuum): 23 s (24 atoms) and 77 s (48 atoms) on 16 vCPUs (Intel Xeon).", "Together these used 6.1 vCPU-hours.", "These runs were for 4 cuts of its faces together."]}}